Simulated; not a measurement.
{"formula": "CaGa2SnO6", "space_group": "R3", "property": "effective masses", "method": {"name": "r²SCAN without spin–orbit coupling or phonons, as the bare bands' conductivity masses, averaged over each edge's carriers at 300 K", "program": "The DFT code and BoltzTraP2 26.3.1", "known_error": "We have no test on bands as narrow as its holes', whose masses depend strongly on the functional, and whose real carriers often hop as small polarons, while in our tests the electrons' masses of 12 semiconductors were 8% off HSE06's."}, "notes": ["A carrier's mass is the harmonic mean over directions.", "The distance to the next band is the least at one k-point, among the states within 0.1 eV of the edge.", "Coordinates of k are in the reciprocal axes of the conventional cell.", "The remaining notes are on the crystal's structure and ground state.", "The gap in r²SCAN is typically 20 to 30% too narrow, by our tests."], "values": {"electron_mass_mₑ": 0.28, "electron_masses_by_direction_mₑ": {"in the ab plane": 0.27, "along c": 0.3}, "electron_density_of_states_mass_mₑ": 0.27, "effective_density_of_conduction_states_at_300_K_per_cm3": 3.6e+18, "conduction_bottom_at": "Γ", "distance_to_the_next_conduction_band_eV": 3.5, "hole_mass_mₑ": 6.1, "hole_masses_by_direction_mₑ": {"in the ab plane": 5.1, "along c": 9.7}, "hole_density_of_states_mass_mₑ": 19, "effective_density_of_valence_states_at_300_K_per_cm3": 2.1e+21, "valence_top_at": "near k = (0.37, −0.33, 0.48)", "distance_to_the_next_valence_band_eV": 0.04}, "structure": {"cell": {"a": 5.278, "c": 13.888}, "sites": [["Ca", "3a", 0, 0, 0], ["Ga", "3a", 0, 0, 0.2254], ["Ga", "3a", 0, 0, 0.7276], ["Sn", "3a", 0, 0, 0.5177], ["O", "9b", 0.0327, 0.3407, 0.7949], ["O", "9b", 0.0862, 0.732, 0.2895]], "relaxed_in": "r²SCAN", "starting_structure": "a calculated one from the Alexandria database"}, "ground_state": {"method": "r²SCAN", "program": "dft", "energy_above_hull_meV_per_atom": 79, "magnetic_order": "none"}, "run_times": {"this_property": ["r²SCAN single point with band energies, 3 runs (10 atoms, 98 k-points): from 6 s (bands at 1 k-point) to 20 s (bands at 154 k-points) on 4 vCPUs (AMD EPYC), summing to 36 s.", "r²SCAN single point with band energies, 3 runs (10 atoms, 98 k-points): from 10 s (bands at 290 k-points) to 14 s (bands at 320 k-points) on 16 vCPUs (AMD EPYC), summing to 34 s.", "BoltzTraP2, band interpolation and Boltzmann transport (10 atoms, 6 bands, 482 irreducible k-points): 10 s on 4 vCPUs (AMD EPYC).", "Together these used 12 vCPU-minutes."]}}